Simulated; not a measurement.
{"formula": "CuGaAl6", "space_group": "P4/mmm", "property": "Bader charges", "method": {"name": "r²SCAN, with Bader's analysis of the density", "program": "our DFT code", "known_error": "In our tests on over 100 crystals, our DFT code's and VASP's mean charges of an element differed by 0.01 e in the median, and by about 0.3 e at most, in perchlorates, where our DFT code's match a calculation with all the electrons."}, "notes": ["Sites are numbered by element in the order of the structure's list, and are given only where an element's atoms differ by 0.05 e or more.", "A Bader charge is not an oxidation state: in a salt it's usually smaller, and in an alloy it also counts how the atoms share the space.", "Our own script averages the atoms' charges, and gives any maximum of the density on a bond between two like atoms of a non-metal or metalloid to those atoms.", "Electrons between the atoms, as in an electride, count as an atom's unless the density has a maximum there."], "values": {"mean_charges_e": {"Cu": -0.98, "Ga": -0.9, "Al": 0.31}, "charges_of_unlike_sites_e": {"Al1": 0.22, "Al2": 0.37, "Al3": 0.32}, "mean_basin_volumes_Å3": {"Cu": 17.2, "Ga": 20.0, "Al": 14.3}}, "structure": {"cell": {"a": 3.953, "c": 7.862}, "sites": [["Cu", "1a", 0, 0, 0], ["Ga", "1b", 0, 0, 0.5], ["Al", "1c", 0.5, 0.5, 0], ["Al", "1d", 0.5, 0.5, 0.5], ["Al", "4i", 0, 0.5, 0.2384]], "relaxed_in": "r²SCAN", "starting_structure": "a calculated one from the Alexandria database"}, "ground_state": {"method": "r²SCAN", "program": "our DFT code", "energy_above_hull_meV_per_atom": 86, "magnetic_order": "none"}, "run_times": {"this_property": ["Our DFT code, r²SCAN single point with Bader charges (8 atoms, 810 k-points): 17 s on 4 vCPUs (AMD EPYC)."]}}